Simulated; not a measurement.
{"formula": "CuSbTeO6", "space_group": "P-31c", "property": "plasma frequency and Fermi velocity", "method": {"name": "r²SCAN+U (U = 3 eV on Cu)", "program": "The DFT code and BoltzTraP2 26.3.1", "known_error": "In our tests on 28 metals, its plasma frequencies missed the measured ones by 13% in the median and were mostly too high, most of all in the magnets Fe and FeSn, at 1.7 and 2.6 times the measured."}, "notes": ["BoltzTraP2 interpolated the bands from 832 irreducible k-points. The sums over the Fermi surface are at 300 K, without spin–orbit coupling. The plasma frequency is Drude's, unscreened. All electrons are taken to have one mean free path λ, which isn't calculated. Correlations that make electrons heavier are left out."], "caution": "Some of these results are doubtful; see the notes after them.", "values": {"plasma_frequency_eV": 0.58, "rms_fermi_velocity_1e5_m_per_s": 1.9, "resistivity_times_mean_free_path_1e-16_ohm_m2": 422, "lowest_plasma_frequency_eV": 0.53, "highest_plasma_frequency_eV": 0.6, "resistivity_times_mean_free_path_along_best_axis_1e-16_ohm_m2": 419, "resistivity_times_mean_free_path_along_worst_axis_1e-16_ohm_m2": 427}, "structure": {"cell": {"a": 5.21, "c": 9.455}, "sites": [["Cu", "2b", 0, 0, 0], ["Sb", "2c", "1/3", "2/3", 0.25], ["Te", "2d", "2/3", "1/3", 0.25], ["O", "12i", 0.0079, 0.3694, 0.6366]], "relaxed_in": "r²SCAN+U (U = 3 eV on Cu)", "starting_structure": "a calculated one from the Alexandria database"}, "ground_state": {"method": "r²SCAN+U", "program": "dft", "energy_above_hull_meV_per_atom": 104, "magnetic_order": "none"}, "notes_on_the_results": {"notes": ["The plasma frequency is 0.60 eV in the ab plane and 0.53 along c, with a root mean square of 0.58. On their own k-mesh, these sums have 0.043 states per eV and atom at the Fermi level.", "The resistivity times λ is 419 × 10⁻¹⁶ Ω m² in the ab plane and 427 along c, with a harmonic mean of 422.", "In this method it has few carriers, whose number rests on a slight overlap of the bands, so these figures are only rough.", "The remaining notes are on the crystal's structure and ground state.", "The crystal comes out as a metal with its U, which suits insulators: a U favours moments, and an order of charges or orbitals that would open a gap can be missed."]}, "run_times": {"this_property": ["r²SCAN+U single point with band energies, 7 runs (18 atoms, 600 k-points): from 13 s (bands at 50 k-points) to 35 s (bands at 320 k-points) on 16 vCPUs (AMD EPYC), summing to 3.1 min.", "BoltzTraP2, band interpolation and Boltzmann transport, 4 runs (18 atoms, 5 bands): from 3 s (126 irreducible k-points) to 7 s (832 irreducible k-points) on 4 vCPUs (AMD EPYC), summing to 18 s.", "Together these used 51 vCPU-minutes."]}}